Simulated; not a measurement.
{"formula": "Sn2O(C4O4)·H2O", "space_group": "C2/m", "property": "electric field gradients and quadrupole couplings", "method": {"name": "r²SCAN+rVV10", "program": "dft", "known_error": "In our tests on 74 crystals, 83 quadrupole couplings of various elements lay typically 10% from the measured ones, and within 25% four times in five, though small ones can be far off."}, "notes": ["The gradients are for atoms at rest. Vzz is the tensor's principal value of largest size. A coupling is the size of eQVzz/h, for the isotope's tabulated quadrupole moment Q (Stone, IAEA, INDC(NDS)-0833, 2021). A site's number counts its element's sites in the structure's order.", "Spin–orbit coupling is left out, which can move the gradients at and beside Sn. In our tests it moved some heavy elements' by next to nothing, and Bi's in Bi₂Se₃ by over half.", "Our tests had no ²H. Where water or a CH₃, NH₃ or NH₄ group turns, a measured coupling is an average, and can be far smaller.", "The remaining notes are on the crystal's structure and ground state.", "The gap in r²SCAN+rVV10 is typically 20 to 30% too narrow, by our tests."], "caution": "Some of these results are doubtful; see the notes after them.", "structure": {"cell": {"a": 12.431, "b": 7.805, "c": 8.211, "beta": 120.61}, "sites": [["Sn", "4g", 0, 0.2129, 0], ["Sn", "4i", 0.3091, 0, 0.1587], ["H", "8j", 0.1193, 0.3966, 0.46], ["C", "8j", 0.1163, 0.0936, 0.4726], ["C", "8j", 0.1834, 0.0935, 0.6798], ["O", "4i", 0.1179, 0, 0.0463], ["O", "4i", 0.3448, 0, 0.4594], ["O", "8j", 0.0755, 0.2088, 0.3491], ["O", "8j", 0.2264, 0.2039, 0.8085]], "relaxed_in": "r²SCAN+rVV10", "starting_structure": "a measured one from the Crystallography Open Database"}, "values": {"sites": {"Sn1": {"Vzz_1e21_V_per_m2": -33.3, "asymmetry": 0.51}, "Sn2": {"Vzz_1e21_V_per_m2": -31.4, "asymmetry": 0.23}, "H": {"Vzz_1e21_V_per_m2": 2.9, "asymmetry": 0.16, "isotope": "2H", "quadrupole_coupling_size_MHz": 0.2, "highest_NQR_line_MHz": 0.158}, "C1": {"Vzz_1e21_V_per_m2": 3.42, "asymmetry": 0.55}, "C2": {"Vzz_1e21_V_per_m2": 3.28, "asymmetry": 0.6}, "O1": {"Vzz_1e21_V_per_m2": -6.85, "asymmetry": 0.31, "Vzz_axis": "at 87° to its shortest bond (to Sn)", "isotope": "17O", "quadrupole_coupling_size_MHz": 4.24, "highest_NQR_line_MHz": 1.25}, "O2": {"Vzz_1e21_V_per_m2": -13.1, "asymmetry": 0.59, "Vzz_axis": "along a", "isotope": "17O", "quadrupole_coupling_size_MHz": 8.1, "highest_NQR_line_MHz": 2.29}, "O3": {"Vzz_1e21_V_per_m2": -10.8, "asymmetry": 0.84, "Vzz_axis": "at 89° to its shortest bond (to C)", "isotope": "17O", "quadrupole_coupling_size_MHz": 6.67, "highest_NQR_line_MHz": 1.81}, "O4": {"Vzz_1e21_V_per_m2": -11.6, "asymmetry": 0.79, "Vzz_axis": "at 87° to its shortest bond (to C)", "isotope": "17O", "quadrupole_coupling_size_MHz": 7.17, "highest_NQR_line_MHz": 1.96}}}, "ground_state": {"method": "r²SCAN+rVV10", "program": "dft", "energy_above_hull_meV_per_atom": 324, "magnetic_order": "none"}, "notes_on_the_results": {"notes": ["By Löwdin's projections, O2's p orbital along the axis of Vzz holds 1.93 electrons, and the two across it 1.56 each on average; O3's p orbital along the axis of Vzz holds 1.77 electrons, and the two across it 1.52 each on average; O4's p orbital along the axis of Vzz holds 1.79 electrons, and the two across it 1.51 each on average. These counts move charge from anions to cations, so they compare only between sites with like neighbours, and to about 0.03 electron. In our tests such counts followed large changes of a gradient, but not always those of about 10%.", "Where the asymmetry is near 1, Vzz's sign and axis say little."]}, "run_times": {"this_property": ["r²SCAN+rVV10 single point with electric field gradients (28 atoms, 5×5×5 k-mesh): 16 s on 16 vCPUs (AMD EPYC).", "r²SCAN+rVV10 single point (28 atoms, 5×5×5 k-mesh): 22 s on 16 vCPUs (AMD EPYC).", "Together these used 10 vCPU-minutes."]}}